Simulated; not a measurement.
{"property": "core-level binding energies and their shifts (XPS)", "surface": "bare Ru(0001)", "species": "H2Se (hydrogen selenide), adsorbed whole. Its Se is bonded to 1 Ru of the surface.", "structure_from": "r²SCAN+rVV10 in our DFT code relaxed it, after a search with a learned potential. It's the lowest structure found in which the adsorbate stays whole, but the search also met a lower product of a reaction. In that functional it lies at -1.21 eV from the clean slab and the free adsorbate.", "series": ["Core levels after adsorption of the hydrides of Ge, As, Se and Br on bare Ru(0001), changing the element", "Core levels after adsorption of the hydrides of group 16 on bare Ru(0001), changing the element", "Core levels after adsorption of H2Se on the close-packed faces of bare metals, changing the metal", "Core levels after adsorption of H2Se on the metals, nitrides and oxides that meet in selective deposition, changing the surface", "Core levels after adsorption of H2Se on Ru(0001), changing how the surface is ended"], "slab": "The slab was cut from the bulk crystal, with 4 atomic layers. The lowest 2 are held at the bulk's places. Here its cell has 64 Ru, Se and 2 H in all, on 1.01 nm², which makes 0.99 of the added species per nm².", "definition": "A binding energy is the energy that takes one electron out of that atom's core shell, with the other electrons relaxed and the nuclei held, as in the main line of an X-ray photoelectron spectrum (XPS). It counts from the Fermi level. For a shift from a gas, the clean face's work function is added. A shift is this line less the other, so that a positive one is a higher binding energy. Its initial-state part is the change in the depth of the shell's Kohn–Sham level without a hole, and its final-state part is the rest, which is negative where the hole is better screened. Satellites, multiplets and vibrations are left out.", "method": "Plane-wave PAW DFT in VASP 6.6.1, in r²SCAN, RPBE and PBEsol, all on that one structure, with a cutoff of 450 eV, real-space projectors, Gaussian smearing of 0.15 eV, a shifted 3×3 mesh, and the Coulomb kernel cut off across the vacuum. The PAW files are Ru, Se_GW and H. Each energy is the difference of two self-consistent total energies, with and without the hole (ΔSCF). The hole is spherical and has no spin, and the rest of the core is frozen. The runs have no spin. The electron goes to the Fermi level. Our own classical correction, for a charge and its mirror image with the calculated dipole, takes out the repulsion of the hole's periodic images. Charges are Bader's, from critic2, and count the hole's own. They're only a rough guide to a shift, since a hole makes its atom's basin swell, and the border between two atoms of one element moves easily. So a species' gain of Bader electrons overstates what the hole draws from the slab, most of all where its atom is bonded to the surface. A bond here is a distance within about 0.4 Å of the sum of two covalent radii.", "scale": "The calculation gives only differences, so each functional is made to match one measured line of each element, which no shift depends on: Se 3d5/2 at 53.1 eV from the Fermi level in 2H-NbSe₂ (as given by Merentsov et al., 2023); Ru 3d5/2 at 280 eV from the Fermi level in ruthenium (as given by the X-Ray Data Booklet).", "known_errors": "Our lab check was on faces of metals, clean and with atoms or small molecules. r²SCAN missed 19 measured shifts of the substrate's own top atoms by 0.07 eV on average, or 20% of their mean size (RPBE by 0.06 eV and PBEsol by 0.06 eV), and by 0.1 at most, and had the right sign in 15 of the 15 of 0.2 eV or more. It missed 34 binding energies by 0.20 eV on average, or 0.05% (RPBE by 0.26 eV and PBEsol by 0.27 eV), and by 0.7 at most. In a change of those from one species or surface to another it missed by 0.29 eV, or 23% of the changes' mean size. That met our own marks. It had no case like this one, with such a species on this sort of substrate, so these values' errors may be larger. The scale of Se is set in a metallic crystal, and carries over to other materials less well. On such scales r²SCAN's binding energies of gases were off from measurements by -0.1 to +0.1 eV for Sn, -1.2 to -0.3 eV for Ti, -1.1 to -0.3 eV for Cr, +0.3 to +0.4 eV for Fe and +0.2 to +0.9 eV for Co (at most 0.3%), and no other element was tested. A distance between such a line and another element's has that error too, and shifts between like compounds should be surer. On the molecules by which we chose the PAW files, r²SCAN's shifts differed on average from those of all-electron PySCF, whose whole core relaxes, by 0.03 eV for Se (2%; 2 molecules; 0.03 eV in the final-state part alone) and 0.34 eV for Ru (5%; 3 molecules; 0.07 eV in the final-state part alone). In tests on Al, Cu or Ru, a line moved by 0.02 eV on average and 0.07 at most with the holes twice as far apart, at the same coverage (6 holes, in PBEsol); by 0.01 eV on average and 0.02 at most with a finer k-mesh (6 holes, in PBEsol); by 0.04 eV on average and 0.14 at most with a cutoff of 600 eV and exact projectors (6 holes, in r²SCAN). At the top of a tall species the holes' distance moved one by 0.11 eV. No thicker slab of a metal was tested. No shift of a surface species from a free molecule was checked against measurements, and such a one also has the error of the face's vacuum level. The lines are for this coverage, and include the field of the species in the other cells. In three PBEsol tests outside metals, a quarter of the coverage moved a line by 0.14 to 0.37 eV, or 14 to 27% of the species' change to the vacuum level. A line also depends on its structure: bonds 0.02 Å shorter moved one molecule's Hf 4f by 0.22 eV.", "substrate": {"about": "Its own lines are of a hole in a supercell of 96 atoms of the bulk crystal, at the slab's calculated lattice. The scales' crystals have lattices of their own, so even a pure metal's line can differ a little from the one that sets its scale.", "binding_energy_eV": {"Ru 3d5/2": {"r²SCAN": 279.99, "RPBE": 280.0, "PBEsol": 279.99}}, "clean_face's_work_function_eV": {"r²SCAN": 5.05, "RPBE": 4.87, "PBEsol": 5.17}, "work_function_with_the_species_in_r²SCAN_eV": 4.43}, "lines": [{"line": "Se 3d5/2", "atom": "Se1", "which_is": "Se in H2Se, bonded to 2 H, and to Ru of the surface", "atoms_like_it_with_itself": 1, "bond_lengths_ang": {"H": [1.48, 1.48], "surface Ru": [2.49]}, "height_over_the_clean_face's_outermost_heavy_atom_ang": 2.5, "binding_energy_eV": {"r²SCAN": 56.1, "RPBE": 55.88, "PBEsol": 55.74}, "shifts": [{"from": "free H2Se's Se bonded to 2 H", "eV": {"r²SCAN": -1.32, "RPBE": -1.53, "PBEsol": -1.3}, "initial-state_part_in_r²SCAN_eV": 2.1, "final-state_part_in_r²SCAN_eV": -3.42}], "in_r²SCAN": {"bader_charge_without_and_with_the_hole_e": [0.25, 0.13], "species'_gain_of_bader_electrons_with_the_hole": 0.74, "correction_for_the_hole's_images_already_included_eV": -0.01}}, {"line": "Ru 3d5/2", "atom": "Ru2", "which_is": "surface Ru bonded to 9 Ru, and to Se of the species", "atoms_like_it_with_itself": 1, "bond_lengths_ang": {"Ru": "2.62 to 2.73", "species Se": [2.49]}, "height_over_the_clean_face's_outermost_heavy_atom_ang": 0.0, "binding_energy_eV": {"r²SCAN": 279.72, "RPBE": 279.73, "PBEsol": 279.74}, "shifts": [{"from": "the substrate's own line", "eV": {"r²SCAN": -0.28, "RPBE": -0.27, "PBEsol": -0.25}, "initial-state_part_in_r²SCAN_eV": -0.29, "final-state_part_in_r²SCAN_eV": 0.01}], "in_r²SCAN": {"bader_charge_without_and_with_the_hole_e": [-0.04, -0.32], "correction_for_the_hole's_images_already_included_eV": 0.0}}], "agreement_of_the_functionals": {"shifts_whose_sign_they_agree_on": 2, "shifts_whose_sign_they_disagree_on": 0, "their_mean_span": "0.13 eV, or 16% of the shifts' mean size"}, "clean_face's_top_atoms'_binding_energies_in_r²SCAN_eV": ["Ru bonded to 9 Ru, 0.0 Å deep: 279.65", "Ru bonded to 12 Ru, 2.0 Å deep: 280.16"], "structure": {"about": "In Å, with z along the outward normal. The atoms with lines are numbered, and the rest of the species and the slab's nearest atoms follow.", "cell_ang": [[10.788, 0.0, 0.0], [-5.394, 9.343, 0.0], [0.0, 0.0, 20.0]], "atoms": ["Se1 0.00 0.00 0.00", "Ru2 0.06 0.03 -2.49", "H 1.42 -0.20 0.39", "H 0.09 1.43 0.38", "Ru 1.40 0.81 -4.60", "Ru -1.30 0.81 -4.60", "Ru 0.05 -1.53 -4.60", "Ru 2.77 0.04 -2.55", "Ru -1.32 2.38 -2.55", "Ru 1.41 -2.33 -2.55", "Ru 1.42 2.39 -2.55", "Ru -2.67 0.03 -2.55", "Ru -1.31 -2.33 -2.55"]}, "run_times": ["the ground state of a slab in VASP, in PBEsol and then RPBE and then r²SCAN (67 atoms): 1,323 s on 16 vCPUs (Intel Xeon).", "a core hole of a slab in VASP, in PBEsol and then RPBE and then r²SCAN, 2 runs (67 atoms): 1,206 to 1,559 s each on 16 vCPUs (AMD EPYC, Intel Xeon)."]}